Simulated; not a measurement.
{"formula": "La5Sc4Sn4", "space_group": "I4/m", "property": "orbital make-up of the electronic states", "method": {"name": "r²SCAN, with Löwdin's projections of the states", "program": "our DFT code", "known_error": "In our tests on 61 crystals, our DFT code and VASP agreed within 0.05 eV on a centre and 1 point on a share nine times in ten, but another choice of orbitals often changes a share by 10 to 60% of itself, and typically moves a centre by 0.1 eV, or by 0.3 for an early metal's d and 0.7 for a metal's p."}, "notes": ["Our DFT code projects the states on free atoms' orbitals, made orthogonal by Löwdin's method, and our own script averages over energy, so counts and shares are approximate.", "A shell's centre is the mean energy of the middle 80% of its filled states, over all its element's atoms, and its marks are the means around their 10% and 90% points. Its count includes its share of the bonds, so a formally empty shell has one too.", "Energies are from the Fermi level, and states are counted down to −12 eV, or −17 for La 5d, Sc 3d, Sn 5s and Sn 5p. A shell may have gaps between its marks, so its centre is a mean and needn't be a level. Weight in a distant band can pull a mark far out, and the centre too.", "Densities of states are of both spins, and are converged to about 5%, except beside narrow peaks and in dips. Those at the Fermi level are averaged over about 0.1 eV, so beside a steep edge they take in its tail.", "The rest of the states lies in shells that aren't named, such as most elements' outer s, or in no orbital, as between the atoms. Most metals' empty p shells aren't projected on, so their neighbours' counts and shares take in part of that weight.", "The d shells of La and Sc are wide enough to take in part of the neighbours' states, so their weight in the filled states and at the Fermi level can be too high.", "The f shell of La is empty in the free atom, so its count is mixed in from other states, and its weight in the filled states and at the Fermi level depends much on the projection.", "These states are calculated without spin–orbit coupling, which would split Sn 5p.", "The remaining notes are on the crystal's structure and ground state.", "r²SCAN can give a metal moments that are too large, or that the real one lacks, and can choose the wrong order."], "caution": "The crystal's structure or ground state is in some doubt; see the notes after the results.", "values": {"filled_shells": {"La 5d": {"electrons_per_atom": 2.1, "centre_eV": -1.43, "lower_mark_eV": -4.7, "upper_mark_eV": -0.3}, "La 4f": {"electrons_per_atom": 0.1, "centre_eV": -1.12, "lower_mark_eV": -3.1, "upper_mark_eV": -0.2}, "Sc 3d": {"electrons_per_atom": 1.7, "centre_eV": -1.03, "lower_mark_eV": -3.2, "upper_mark_eV": -0.2}, "Sn 5s": {"electrons_per_atom": 1.4, "centre_eV": -7.22, "lower_mark_eV": -7.6, "upper_mark_eV": -6.0}, "Sn 5p": {"electrons_per_atom": 3.2, "centre_eV": -1.84, "lower_mark_eV": -3.0, "upper_mark_eV": -0.9}}, "states_at_the_fermi_level_per_eV_per_atom": 0.6, "mean_states_per_eV_per_atom_in_ranges_from_the_fermi_level": {"−1.5 to 0 eV": 0.92, "−0.3 to 0 eV": 0.74, "0 to 0.3 eV": 0.73, "0 to 1.5 eV": 1.16}, "shares_at_the_fermi_level_percent": {"La 5d": 43, "Sc 3d": 36, "Sn 5p": 7, "La 4f": 4, "the rest": 10}, "states_at_the_fermi_level_per_eV_per_atom_of_its_element": {"La 5d": 0.67, "La 4f": 0.059, "Sc 3d": 0.7, "Sn 5s": 0.007, "Sn 5p": 0.13}}, "structure": {"cell": {"a": 13.219, "c": 4.549}, "sites": [["La", "2a", 0, 0, 0], ["La", "8h", 0.2939, 0.3683, 0], ["Sc", "8h", 0.0942, 0.5808, 0], ["Sn", "8h", 0.0589, 0.2503, 0]], "relaxed_in": "r²SCAN", "starting_structure": "a calculated one from the Alexandria database"}, "ground_state": {"method": "r²SCAN", "program": "our DFT code", "energy_above_hull_meV_per_atom": 36, "magnetic_order": "ferromagnetic", "kind_of_order_is_decided_in_this_method": false}, "notes_on_the_results": {"notes": ["Within 1.5 eV of the Fermi level the density of states, per eV and atom and averaged over about 0.1 eV, is highest (1.72) at the upper end of that range. Within 1.5 eV of the Fermi level it is lowest (0.60) at the Fermi level.", "The remaining notes are on the crystal's structure and ground state.", "The magnetic order is undecided, since the lowest states are too close to rank with confidence."]}, "run_times": {"this_property": ["Our DFT code, r²SCAN single point with density of states (13 atoms, 8×8×8 k-mesh, 15×15×15 k-mesh for the density of states, spin-polarised): 4.5 min on 16 vCPUs (AMD EPYC)."]}}